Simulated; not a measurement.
{"formula": "Y2In", "space_group": "Pnma", "property": "electric field gradients and quadrupole couplings", "method": {"name": "r²SCAN", "program": "dft", "known_error": "These runs use the DFT code's usual PAW data, as the ground state did."}, "notes": ["The gradients are for atoms at rest. Vzz is the tensor's principal value of largest size. A coupling is the size of eQVzz/h, for the isotope's tabulated quadrupole moment Q (Stone, IAEA, INDC(NDS)-0833, 2021). A site's number counts its element's sites in the structure's order.", "Spin–orbit coupling is left out, which can move the gradients at and beside In. In our tests it moved some heavy elements' by next to nothing, and Bi's in Bi₂Se₃ by over half.", "The gradients are those of the magnetic state, whose order, uneven filling of the orbitals or slight distortion can give a site a gradient or an asymmetry that the structure's symmetry forbids. Where it makes a site's atoms differ, the largest is given. An NQR line leaves out the hyperfine field of that order, which would split it."], "caution": "Some of these results are doubtful; see the notes after them.", "structure": {"cell": {"a": 6.835, "b": 5.114, "c": 9.91}, "sites": [["Y", "4c", 0.0424, 0.25, 0.2043], ["Y", "4c", 0.1723, 0.25, 0.5659], ["In", "4c", 0.2095, 0.25, 0.8863]], "relaxed_in": "r²SCAN", "starting_structure": "a calculated one from the Open Quantum Materials Database"}, "values": {"sites": {"Y1": {"Vzz_1e21_V_per_m2": -2.13, "asymmetry": 0.96}, "Y2": {"Vzz_1e21_V_per_m2": 3.7, "asymmetry": 0.57}, "In": {"Vzz_1e21_V_per_m2": -5.82, "asymmetry": 0.82, "Vzz_axis": "along b", "isotope": "115In", "quadrupole_coupling_size_MHz": 109, "highest_NQR_line_MHz": 17.1}}}, "ground_state": {"method": "r²SCAN", "program": "dft", "energy_above_hull_meV_per_atom": 9, "magnetic_order": "ferromagnetic"}, "notes_on_the_results": {"notes": ["By Löwdin's projections in the DFT code, In's p orbital along the axis of Vzz holds 0.97 electrons, and the two across it 0.90 each on average. These counts move charge from anions to cations, so they compare only between sites with like neighbours, and to about 0.03 electron. In our tests an imbalance of under 0.2 electron followed the gradient poorly.", "At Y1 and Y2, a coarser mesh of k-points may change the gradient by up to a quarter, or by 0.04 × 10²¹ V/m² where it is small.", "Where the asymmetry is near 1, Vzz's sign and axis say little.", "The remaining notes are on the crystal's structure and ground state.", "The crystal lies 9 meV per atom above another structure of this formula, a measured one (COD 1539401) in space group P6_3/mmc.", "DFT often gives a metal weak moments that the real one lacks, so this one's may not be real."]}, "run_times": {"this_property": ["r²SCAN single point with electric field gradients (12 atoms, 560 k-points, spin-polarised): 2.8 min on 16 vCPUs (Intel Xeon).", "r²SCAN single point with electric field gradients on a coarser k-mesh as a check (12 atoms, 280 k-points, spin-polarised): 5.5 min on 4 vCPUs (Intel Xeon).", "r²SCAN single point, 2 runs (12 atoms, 280 k-points, spin-polarised): 54 to 64 s each on 16 vCPUs (AMD EPYC).", "Together these used 98 vCPU-minutes."]}}